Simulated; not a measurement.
{"formula": "Ba8Sn4S15", "space_group": "Pca2_1", "property": "a calculation that gave no result", "of": "relaxed structure and ground state", "method": {"name": "vdW-DF3-opt2", "program": "VASP 6.6.1", "in_general": "The crystal is relaxed with density functional theory in VASP, a plane-wave PAW code, using vdW-DF3-opt2, a nonlocal van der Waals functional, with spin. DFT starts from a learned potential's guess (PET-MAD or PET-OMat) where that lies near the starting structure, and from the starting structure too where the guess goes far. A few collinear magnetic orders are tried wherever a moment survives, and the relaxation keeps the starting symmetry unless such an order lowers it. All this is at 0 K, for perfectly ordered crystals, without zero-point energy, spin–orbit coupling or a Hubbard U. VASP gives the energies, forces and stresses, and our own optimiser moves the atoms and the cell, with the stress corrected for the finite cutoff."}, "notes": ["Its times may leave out other runs that it had begun."], "structure": {"relaxed_in": null, "starting_structure": "a measured one from the Crystallography Open Database", "before_relaxation": {"space_group": "Pca2_1", "cell": {"a": 28.715, "b": 8.508, "c": 25.367}, "sites": [["Ba", "4a", 0.0126, 0.155, 0], ["Ba", "4a", 0.0182, 0.5545, 0.1428], ["Ba", "4a", 0.0201, 0.0617, 0.3128], ["Ba", "4a", 0.0239, 0.3533, 0.4631], ["Ba", "4a", 0.1069, 0.7438, 0.3759], ["Ba", "4a", 0.1172, 0.7947, 0.7213], ["Ba", "4a", 0.1237, 0.4208, 0.9069], ["Ba", "4a", 0.1281, 0.292, 0.7212], ["Ba", "4a", 0.1313, 0.9082, 0.1941], ["Ba", "4a", 0.1314, 0.9448, 0.5412], ["Ba", "4a", 0.1374, 0.394, 0.2546], ["Ba", "4a", 0.1377, 0.7536, 0.0368], ["Ba", "4a", 0.2237, 0.5648, 0.4554], ["Ba", "4a", 0.225, 0.084, 0.9904], ["Ba", "4a", 0.242, 0.4481, 0.1246], ["Ba", "4a", 0.248, 0.9487, 0.3218], ["Sn", "4a", 0.0038, 0.0591, 0.1528], ["Sn", "4a", 0.0069, 0.5638, 0.306], ["Sn", "4a", 0.1179, 0.3267, 0.0725], ["Sn", "4a", 0.122, 0.9118, 0.8902], ["Sn", "4a", 0.1266, 0.4293, 0.5622], ["Sn", "4a", 0.1437, 0.1656, 0.403], ["Sn", "4a", 0.2374, 0.4333, 0.8101], ["Sn", "4a", 0.2435, 0.9207, 0.6379], ["S", "4a", 0.019, 0.2703, 0.8754], ["S", "4a", 0.0418, 0.0651, 0.7185], ["S", "4a", 0.0433, 0.7652, 0.6038], ["S", "4a", 0.0449, 0.5318, 0.7425], ["S", "4a", 0.049, 0.8962, 0.0959], ["S", "4a", 0.0572, 0.7427, 0.8804], ["S", "4a", 0.0585, 0.493, 0.0175], ["S", "4a", 0.0601, 0.207, 0.201], ["S", "4a", 0.0618, 0.3917, 0.348], ["S", "4a", 0.0639, 0.257, 0.5784], ["S", "4a", 0.0655, 0.0273, 0.4373], ["S", "4a", 0.0646, 0.71, 0.2578], ["S", "4a", 0.1063, 0.6027, 0.4906], ["S", "4a", 0.114, 0.0793, 0.9661], ["S", "4a", 0.1334, 0.5503, 0.1401], ["S", "4a", 0.1372, 0.0476, 0.3097], ["S", "4a", 0.143, 0.0451, 0.8121], ["S", "4a", 0.154, 0.5554, 0.6393], ["S", "4a", 0.1642, 0.5537, 0.7987], ["S", "4a", 0.1698, 0.037, 0.6505], ["S", "4a", 0.1839, 0.4257, 0.015], ["S", "4a", 0.1883, 0.7699, 0.9224], ["S", "4a", 0.1893, 0.9266, 0.4327], ["S", "4a", 0.1919, 0.2851, 0.5299], ["S", "4a", 0.1932, 0.0919, 0.1142], ["S", "4a", 0.199, 0.6047, 0.3312], ["S", "4a", 0.2326, 0.2789, 0.8884], ["S", "4a", 0.235, 0.7611, 0.2101], ["S", "4a", 0.2425, 0.7746, 0.5566], ["S", "4a", 0.2443, 0.267, 0.2382]]}}, "notes_on_the_results": {"notes": ["It was stopped before it finished."]}, "run_times": {"this_calculation": ["The learned potential PET-MAD, first guess at the structure, which DFT may not use (216 atoms): 28 s on 4 vCPUs (Intel Xeon).", "VASP, vdW-DF3-opt2 single point, unfinished, 2 runs (216 atoms, 3 k-points, spin-polarised, light settings): 9.5 to 10 h each on 32 vCPUs (AMD EPYC).", "VASP, check of an input that wasn't run, unfinished: 3 s on 32 vCPUs (AMD EPYC).", "Together these used 624 vCPU-hours."]}}